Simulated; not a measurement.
{"formula": "Cu3VTe4", "space_group": "P-43m", "property": "point defect", "of": {"defect": "N on Te's site"}, "method": {"name": "HSE06 supercell at one k-point, with the atoms held where r²SCAN+rVV10 left them after a search in PBEsol, and corrected for its size", "program": "VASP 6.6.1, with our DFT code for the band gap and the permittivities, and pydefect 0.10.1 for the correction", "known_error": "Only two deep acceptors' levels were checked, which were 0.06 and 0.13 eV deeper than measured."}, "notes": ["Charges from +1 to −1 were calculated, in a supercell of 48 atoms whose images lie 10.1 Å apart. There, at one mean-value k-point, away from Γ, VASP relaxed eight defect structures with PBEsol, and then, with r²SCAN+rVV10, the best at each charge that the defect held. A relaxation stops, often at its first step in the second functional, once it is predicted to gain under 4 meV more in the first or 8 meV in the second, and that gain is counted. One that runs out of steps may have up to 50 meV left. The size correction (after Kumagai and Oba) uses a static permittivity of 11.4.", "Only the nearest neighbours are listed, so longer bonds may be left out.", "A shallow level's depth isn't the hybrid's own, since the model takes its mass and permittivity from the study in r²SCAN.", "The remaining notes are on the crystal's structure and ground state.", "r²SCAN+rVV10 puts Cu's and Ag's filled d levels too high, so such a compound's gap is typically 0.6 to 1.1 eV too narrow, and can close."], "caution": "Some of these results are doubtful; see the notes after them.", "values": {"host_band_gap_eV": 1.1, "stable_charges": [0, -1], "transition_levels": [{"charges": "0/-1", "above_valence_band_eV": 0.06, "below_conduction_band_eV": 1.03, "kind": "shallow acceptor"}]}, "structure": {"cell": {"a": 5.846}, "sites": [["Cu", "3c", 0, 0.5, 0.5], ["V", "1b", 0.5, 0.5, 0.5], ["Te", "4e", 0.2467, 0.2467, 0.2467]], "relaxed_in": "r²SCAN+rVV10", "starting_structure": "a calculated one from the Materials Project"}, "ground_state": {"method": "r²SCAN+rVV10", "program": "our DFT code", "energy_above_hull_meV_per_atom": 0, "magnetic_order": "none"}, "notes_on_the_results": {"notes": ["VASP then ran HSE06 on two of the defect's structures and on the perfect cell, with the atoms held. Those are the states that were stable in r²SCAN or might become so, and the hybrid hasn't tested any other charge. The valence-band top is the perfect cell's highest level, moved by r²SCAN's step from its k-point to the true top, and the gap of 1.1 eV is HSE06's by our DFT code. These values leave out spin–orbit coupling, which narrows the ground state's gap by 0.09 eV.", "As the Fermi level rises through the gap, the defect's charge goes from 0 to −1. (0/−1) is shallow: no deeper state of its hole was found, and a hydrogen-like model with a calculated band mass of 0.6 free-electron masses binds it by roughly 0.063 eV. No positive state was found to be stable in the gap.", "Counting from the valence-band top, the study from r²SCAN+rVV10's energies, in the same gap, has (0/−1) shallow, about 0.063 eV from the valence-band top by a hydrogen-like model.", "At a charge of −1, it has 1 V at 1.73 Å and 3 Cu at 2.02 Å, where Te had 3 Cu at 2.54 Å and 1 V at 2.56 Å, and lies 0.8 Å off the site.", "In HSE06 some of the charge is in a band at a charge of 0, so that state is left out.", "At a charge of −1, HSE06 leaves a force of 1.3 eV/Å, net of any in the perfect cell, on an atom, so that state might gain up to some tenths of an eV by relaxing.", "These further numbers aren't settled. A state at a charge of 0 isn't counted, since some of the charge is in a band. If it is counted, then by HSE06's own states, at 0 and −1, (0/−1) lies 0.27 eV above the valence-band top. The energy of so spread a hole depends on the cell. At its one k-point, the perfect crystal's highest filled level lies 0.12 eV below the valence-band top, and the hole gains up to 0.11 eV by exchange with itself."]}, "run_times": {"this_property": ["Our DFT code, r²SCAN single point, 2 runs (8 atoms): 5 s (54 k-points) and 9 s (256 k-points) on 4 vCPUs (Intel Xeon).", "Our DFT code, r²SCAN single point with band energies (8 atoms, 108 k-points, bands at 51 k-points): 8 s on 16 vCPUs (Intel Xeon).", "Our DFT code, r²SCAN single point with band energies, 2 runs (8 atoms): 7 s (108 k-points, bands at 44 k-points) and 7 s (5×5×5 k-mesh, bands at 4 k-points) on 4 vCPUs.", "Our DFT code, HSE06 single point with band energies (8 atoms, 5×5×5 k-mesh, bands at 4 k-points): 96 s on 16 vCPUs (AMD EPYC).", "Our DFT code, HSE06 single point (8 atoms, 5×5×5 k-mesh): 23 s on 16 vCPUs (AMD EPYC).", "Our DFT code, r²SCAN DFPT Γ-point phonons, permittivity and Born charges with their ground state (8 atoms, 108 k-points, further k-points of its own for the field's response): 1.8 min on 4 vCPUs (Intel Xeon 6975P-C).", "pydefect, finite-size charge corrections, 8 runs: 2 s each on 4 vCPUs (AMD EPYC), summing to 16 s.", "Its runs, timed or not, include those on the perfect crystal, and the semilocal search for the defect's structures."]}}